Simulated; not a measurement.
{"formula": "NiAm6Si2S14", "space_group": "P3", "property": "magnetic ground state among collinear orders", "method": {"name": "r²SCAN", "program": "dft", "known_error": "On compounds of Ce, Yb and the actinides in our tests, it told rightly whether a magnet has a net moment or is an antiferromagnet in 29 of 41, and gave moments to 30 of 43 that have no magnetic order."}, "notes": ["The moments are spins alone, and a site's is that within a sphere whose radius is about 0.4 of its atom's shortest bond.", "A label such as Am1 counts that element's sites, in the structure's order.", "The values with spin–orbit coupling rest on a further run, with no atom moved and the spins started along c. All the others leave it out.", "The polarisation is averaged over about 0.1 eV.", "Nearly all the compounds of Am from which the hull is built are copies of like elements' compounds, so a missing competing phase is likelier than usual.", "A partly filled 5f shell has several states in r²SCAN, and a calculation can end in one that is up to 0.1 eV per atom above the lowest, with another gap and another ranking of the magnetic orders. In our tests against measurement, r²SCAN bound trivalent americium too weakly, by about 0.8 eV for each Am atom, and tetravalent by 0.4. So it can make americium divalent where it really isn't.", "The moments on americium are the spins alone, without the orbital moment. In trivalent americium, the usual kind, the orbital moment cancels the spin, so americium may really have no moment.", "Without a U, r²SCAN can turn an insulating sulfide or selenide with moments into a metal, as r²SCAN did GaV₄S₈ in our tests, though most such metals had no gap in HSE06 either.", "r²SCAN can give a metal moments that are too large, or that the real one lacks, and can choose the wrong order."], "caution": "Some of these results are doubtful; see the notes after them.", "values": {"magnetic_order": "ferrimagnetic", "kind_of_order_is_decided_in_this_method": true, "net_moment_μB_per_formula_unit": 34.0, "magnetisation_T": 0.8, "site_moments_μB": {"Ni": -1.38, "Am1": 5.86, "Am2": 5.86, "S1": -0.03, "S2": -0.04, "S3": -0.21, "S4": -0.07, "S5": -0.21, "S6": -0.06}, "spin_polarisation_at_fermi_level_percent": 100, "whole_band_gap_of_the_insulating_spin_eV": 2.64, "with_spin_orbit": {"sizes_of_spin_moments_μB": {"Ni": 1.37, "Am": 5.64, "S": {"from": 0.03, "to": 0.19}}, "net_spin_moment_μB_per_formula_unit": 33.04}, "without_it_on_the_same_k_points": {"sizes_of_spin_moments_μB": {"Ni": 1.38, "Am": 5.86, "S": {"from": 0.03, "to": 0.21}}, "net_spin_moment_μB_per_formula_unit": 34.0}, "list_of_orders": [{"order": "the ground state's order (spins opposed in all of the Am2–Ni pairs at 3.38 Å, all of the Am1–Ni pairs at 3.44 Å, none of the Am1–Am2 pairs at 4.22 Å, none of the Am2–Am2 pairs at 4.80 Å, all of the Am1–Ni pairs at 5.21 Å, none of the Am1–Am1 pairs at 5.36 Å and all of the Am2–Ni pairs at 5.40 Å)", "energy_meV_per_magnetic_atom": 0}, {"order": "spins opposed in all of the Am2–Ni pairs at 3.38 Å, all of the Am1–Ni pairs at 3.44 Å, none of the Am1–Am2 pairs at 4.22 Å, 2/3 of the Am2–Am2 pairs at 4.80 Å, all of the Am1–Ni pairs at 5.21 Å, none of the Am1–Am1 pairs at 5.36 Å and all of the Am2–Ni pairs at 5.40 Å", "energy_meV_per_magnetic_atom": 9.7}, {"order": "spins opposed in all of the Am2–Ni pairs at 3.38 Å, all of the Am1–Ni pairs at 3.44 Å, half of the Am1–Am2 pairs at 4.22 Å, none of the Am2–Am2 pairs at 4.80 Å, none of the Am1–Ni pairs at 5.21 Å, none of the Am1–Am1 pairs at 5.36 Å and none of the Am2–Ni pairs at 5.40 Å", "energy_meV_per_magnetic_atom": 24}]}, "structure": {"cell": {"a": 10.022, "c": 5.698}, "sites": [["Ni", "1a", 0, 0, -0.0008], ["Am", "3d", 0.1236, 0.3515, 0.7339], ["Am", "3d", 0.3543, 0.2341, 0.2262], ["Si", "1b", "1/3", "2/3", 0.1457], ["Si", "1c", "2/3", "1/3", 0.6443], ["S", "1b", "1/3", "2/3", 0.5103], ["S", "1c", "2/3", "1/3", 0.0106], ["S", "3d", 0.0806, 0.2392, 0.2286], ["S", "3d", 0.1103, 0.5861, 0.9987], ["S", "3d", 0.2399, 0.155, 0.7579], ["S", "3d", 0.5205, 0.1098, 0.5013]], "relaxed_in": "r²SCAN", "starting_structure": "a guess, made by putting other elements into another crystal's structure, with its cell estimated from like compounds, by learned potentials and a fit to DFT's volumes"}, "ground_state": {"method": "r²SCAN", "program": "dft", "energy_above_hull_meV_per_atom": 0}, "notes_on_the_results": {"notes": ["By their coarse meshes of k-points, the list's energies can be several meV off.", "Spins are opposed in all of the Am2–Ni pairs at 3.38 Å and in all of the Am1–Ni pairs at 3.44 Å. The pairs that S bridges at over 140° are Am–S–Ni at 5.21 Å (141°) and 5.40 Å (142°), all opposed; and Am–S–Am at 5.36 to 5.70 Å (141 to 157°), all parallel.", "This is the lowest state found from 32 collinear starts. The list's distances and energies, per Ni or Am atom, are from rougher runs with fewer k-points, on the structure relaxed from parallel spins. Some spins of a parallel start turned over by themselves, so there is no relaxed parallel state to compare with. The list leaves out further states, from +26 up.", "It is a half-metal, with its gap in the minority spin. r²SCAN puts the filled 5f levels of americium too high and the empty ones too low, which can close a gap, and then makes its magnetic order and spin polarisation unreliable.", "Spin–orbit coupling takes the ground state's density of states at the Fermi level from 0.34 to 0.48 per eV per atom."]}}